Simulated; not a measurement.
{"material": "amorphous In₂O₃", "defect": "Ga in place of In", "method": "These results are calculated by density functional theory, in the hybrid HSE06 unless a key names another functional. The film is modelled by 6 periodic cells, with no surface, which were chosen from 8 for a low energy and a wide gap. First the learned potential PET-MAD-S 1.6 quenched them from the melt at about 60 K/ps, with springs to keep hot anions from pairing. r²SCAN then aged each by keeping whichever of over 100 local disturbances lowered it, and r²SCAN+rVV10 relaxed it to zero stress. Plain r²SCAN then relaxed its atoms once more. Each site is a random In atom of a cell. The film only relaxes about the defect, and isn't melted or annealed with it, so an impurity that was there during growth may be bonded otherwise. Our plane-wave PAW DFT code relaxed each charge at fixed volume and spin, first in r²SCAN (500 eV) from distorted starts and from the neighbouring charges' structures, and then in HSE06 (450 eV) from the best of those, at the k-point (¼, ¼, ¼), with Γ too for the band edges. Spin–orbit coupling and zero-point motion are left out. Charged cells have Kumagai and Oba's correction, and vertical levels that of Gake et al., both in our own code, with the film's dielectric constants from perturbation theory in r²SCAN, at Γ in one to three of its cells.", "known_error": "In our tests, mostly on vacancies, H and main-group guests in oxides and nitrides, a site's thermodynamic level in HSE06 moved by 0.05 eV in VASP at the same structures (root mean square), by 0.2 in a cell four times as large, and by 0.2 with 60% more starts, which moved a mean of six sites by 0.1. Most hardly moved, and a few by 1 eV or more. Those starts moved HSE06's vertical levels by 0.4 eV, and formation energies in both HSE06 and r²SCAN by 0.2, apart from two sites in Si₃N₄. Where we compared them, HSE06's gaps of such cells lay from about 1.5 eV under measured ones (SiO₂ and AlN) to about 1 over (Nb₂O₅), so whether a level near an edge is in a real film's gap isn't settled.", "check_against_measurements": "In HSE06, eleven vertical levels in amorphous oxides were 0.9 eV from measured absorption, photoemission and detrapping energies (root mean square), which misses our bar of 0.6, though an absorption also has the attraction that these leave out. The error in a change was 1.2 eV, against 2.1 for predicting none. HSE06's thermodynamic levels in two silicate glasses failed against redox potentials in melts: under 80% of pairs were in order, and changes were worse than predicting none. A melt compensates each charge and these cells don't, and the errors follow the defect's charge, by about 1 eV for each unit.", "definitions": "A level is the Fermi level at which two relaxed charges are equal in energy, whatever barrier lies between them. A vertical level keeps the atoms of its first charge, and has no attraction between electron and hole. Each method's edges are its own highest filled and lowest empty levels of the same cell with nothing added. They can be tail states, and they and the film's own traps can lie on the miscoordinated atoms that a fast quench leaves. U is the level at which a charge gains an electron less that at which it loses one. It is given only at sites where every carrier is on or beside the defect, and the spin on the Ga changes in both steps with no bond between anions made or broken, so its mean needn't be the difference of the mean levels. A carrier counts as spread if under about half of it lies in a sphere of 15 atoms' volume. So small a cell can't hold a shallow, hydrogen-like state. A state with no unpaired electron is spin-restricted. Each method has its own state of each charge, which is the lowest that it found, except that one with a spread carrier has to be 0.7 eV lower to count, and one with a carrier trapped elsewhere 0.5 eV. Charges that weren't tried can be lower, as the film itself can trap further carriers. A bond is any contact within 0.45 Å of the covalent radii's sum that no third atom bridges at over 80°. Formation energies have the Fermi level at the method's own valence edge, and exchange atoms with α-Ga and tetragonal In. They leave out what the glass itself gained, where undoing the defect shows a gain. If the Ga held all the change, its formal valence would be the charge plus 3. An atom's spin or share is that in its Voronoi cell.", "charges_tried": ["+1", "0", "−1", "−2"], "site": "6 of 6", "place_angstrom": [6.17, 4.48, 4.5], "bonds_of_the_In_that_was_there_in_r2scan": "O at 2.07, O at 2.07, O at 2.15, O at 2.19, O at 2.20 Å", "the_host_cells_atoms_by_number_of_bonds_in_r2scan": {"In": {"4": 2, "5": 14, "6": 26}, "O": {"3": 18, "4": 45}}, "structure_before_relaxing_made_from_the_r2scan_host": {"lattice_angstrom": [[11.259, -0.035, -0.654], [-0.027, 11.028, 0.091], [-0.638, 0.089, 11.024]], "positions_angstrom": {"In1": [0.72, 10.88, 9.2], "In2": [7.15, 8.45, 10.65], "In3": [4.49, 6.58, 10.65], "In4": [0.12, 1.04, 3.7], "In5": [6.63, -0.08, 4.91], "In6": [7.61, 6.42, 7.94], "In7": [10.41, 7.83, 2.29], "In8": [1.18, 4.99, 9.66], "In9": [8.27, 10.17, 2.39], "In10": [10.81, 8.02, 9.07], "In11": [3.63, 9.6, 10.62], "In12": [7.71, 7.74, 4.87], "In13": [8.23, 2.53, 2.06], "In14": [1.79, 7.67, 4.61], "In15": [1.99, 6.27, 1.59], "In16": [2.97, 4.67, 5.1], "In17": [6.49, 0.82, 10.46], "In18": [0.87, 2.53, 6.79], "In19": [9.32, 2.75, 8.66], "In20": [5.06, 8.12, 2.64], "In21": [4.71, 7.29, 5.83], "In22": [-0.7, 5.95, 6.53], "In23": [1.87, 10.05, 2.02], "In24": [1.62, 2.41, 0.79], "In25": [3.01, 10.61, 6.04], "In26": [4.08, 4.63, 8.11], "In27": [4.63, 3.55, 1.15], "In28": [5.5, 9.62, 8.06], "In29": [9.04, 2.07, 5.19], "In30": [2.17, 7.76, 7.84], "In31": [10.31, 10.77, -0.1], "In32": [6.56, 4.09, 10.12], "In33": [7.63, 5.96, 1.83], "In34": [10.71, 9.65, 5.24], "In35": [3.25, 1.99, 3.69], "In36": [8.71, 10.1, 7.73], "In37": [10.16, 5.12, -0.29], "In38": [6.27, 1.98, 7.12], "In39": [0.11, 4.35, 3.65], "In40": [3.28, 1.84, 8.97], "In41": [5.28, 0.47, 1.94], "O42": [10.8, 5.76, 1.65], "O43": [1.98, 3.65, 8.28], "O44": [2.46, 2.71, 5.44], "O45": [6.4, 7.57, 1.16], "O46": [0.03, 9.66, 11.04], "O47": [4.36, 3.42, 9.99], "O48": [8.71, 8.06, 8.79], "O49": [2.01, 0.73, 7.52], "O50": [0.33, 6.61, 8.25], "O51": [1.97, 5.71, 3.6], "O52": [1.72, 1.25, 10.27], "O53": [8.78, 3.69, 0.42], "O54": [10.75, 9.52, 7.48], "O55": [9.86, 0.67, 8.89], "O56": [3.73, 7.26, 1.06], "O57": [8.85, 0.79, 0.81], "O58": [7.88, 0.71, 6.55], "O59": [6.47, 7.98, 6.83], "O60": [3.58, 1.78, 1.6], "O61": [7.17, 2.28, 9.05], "O62": [5.83, 5.66, 8.89], "O63": [2.01, 9.12, 9.42], "O64": [6.0, 6.63, 4.13], "O65": [10.35, 10.03, 3.13], "O66": [0.6, 0.63, 1.64], "O67": [1.29, 2.82, 2.88], "O68": [7.2, 10.22, 9.25], "O69": [0.07, 6.41, 10.91], "O70": [4.99, 0.82, 3.92], "O71": [8.54, 7.45, 2.99], "O72": [7.96, 0.91, 3.56], "O73": [4.39, 3.87, 3.46], "O74": [1.46, 9.16, 6.14], "O75": [-1.11, 3.02, 7.43], "O76": [10.92, 0.86, 5.14], "O77": [4.58, 0.19, 9.49], "O78": [11.7, 4.45, 5.03], "O79": [3.84, 8.84, 7.1], "O80": [8.66, 9.43, 5.66], "O81": [3.89, 9.91, 1.58], "O82": [-0.4, 3.61, 10.58], "O83": [6.63, 9.36, 3.66], "O84": [3.76, 8.4, 4.26], "O85": [5.19, 0.07, 6.49], "O86": [10.0, 2.68, 3.29], "O87": [10.95, 7.44, 4.43], "O88": [6.58, 10.27, 0.96], "O89": [7.65, 4.31, 3.07], "O90": [8.5, 6.41, -0.04], "O91": [9.36, 9.09, 0.81], "O92": [2.63, 6.5, 6.2], "O93": [7.21, 3.11, 5.65], "O94": [1.22, 8.18, 2.58], "O95": [2.67, 4.4, 0.62], "O96": [8.54, 6.17, 6.06], "O97": [4.43, 2.69, 7.41], "O98": [2.13, 0.1, 3.97], "O99": [5.13, 8.39, 9.74], "O100": [6.36, 2.08, 1.05], "O101": [3.0, 6.17, 9.16], "O102": [8.54, 4.75, 8.85], "O103": [4.83, 5.14, 6.11], "O104": [6.05, 4.98, 0.72], "Ga105": [6.17, 4.48, 4.5]}}, "gap_in_hse06_ev": 1.91, "gap_in_r2scan_ev": 0.88, "levels": [{"charges": "+1/0", "above_valence_edge_in_hse06_ev": 0.92, "below_conduction_edge_in_hse06_ev": 1.0, "above_valence_edge_in_r2scan_ev": 0.21, "notes_on_hse06": ["Here a carrier lies mainly on the film's atoms beyond the defect's first neighbours at charge +1, in a trap that the film has anyway or that the defect made."]}, {"charges": "0/−1", "above_valence_edge_in_hse06_ev": null, "below_conduction_edge_in_hse06_ev": null, "notes_on_hse06": ["Here there is no value, as a carrier is spread over the cell at charge −1."]}, {"charges": "−1/−2", "above_valence_edge_in_hse06_ev": null, "below_conduction_edge_in_hse06_ev": null, "notes_on_hse06": ["Here there is no value, as a carrier is spread over the cell at charge −1 and −2."]}], "states_in_hse06": [{"charge": "+1", "unpaired_electrons": 1, "carriers": "some trapped elsewhere in the film", "lowest_of_the_charges_tried_at_fermi_levels": "below 0.92 eV", "formation_energy_in_r2scan_ev": -0.65, "correction_included_in_hse06_ev": 0.01, "bonds_of_the_added_Ga": "O at 1.88, O at 1.91, O at 1.96, O at 2.06, O at 2.07 Å", "atoms_with_most_spin": [{"atom": "O47", "spin": 0.6, "from_the_added_atom_angstrom": 5.6, "bonds": "In at 2.20, In at 2.22, In at 2.27 Å"}, {"atom": "O97", "spin": 0.4, "from_the_added_atom_angstrom": 3.9, "bonds": "In at 2.02, In at 2.12, In at 2.12 Å"}], "other_minima": [{"uncorrected_energy_over_this_in_hse06_ev": 0.58, "unpaired_electrons": 1, "carriers": "on or beside the defect"}, {"uncorrected_energy_over_this_in_hse06_ev": 0.75, "unpaired_electrons": 1, "carriers": "on or beside the defect"}], "unpaired_electrons_tried_in_either_method": [1], "starts": {"HSE06": 3, "r²SCAN": 14}, "largest_force_ev_per_angstrom": 0.022, "relaxed_positions_of_atoms_that_moved_over_0.15_angstrom": {"In5": [6.8, -0.25, 4.97], "In11": [3.58, 9.73, 10.56], "In13": [8.08, 2.54, 2.07], "In25": [3.39, 10.23, 5.44], "In27": [4.67, 3.62, 1.48], "In33": [7.61, 5.78, 1.73], "In35": [3.17, 1.92, 3.8], "O47": [4.53, 3.31, 9.73], "O49": [1.74, 0.88, 7.69], "O52": [1.8, 1.13, 10.46], "O53": [8.64, 3.9, 0.59], "O56": [3.74, 7.12, 1.23], "O60": [3.59, 1.84, 1.76], "O64": [5.99, 6.48, 4.21], "O70": [4.78, 0.44, 4.03], "O71": [8.64, 7.02, 3.05], "O73": [4.44, 3.81, 3.62], "O74": [1.57, 9.22, 6.04], "O83": [6.71, 9.24, 3.62], "O85": [5.38, 0.03, 6.5], "O86": [9.86, 2.76, 3.25], "O89": [7.16, 4.21, 3.01], "O93": [7.05, 3.19, 5.55], "O97": [4.49, 2.68, 7.57], "O98": [2.05, 0.05, 3.81], "O104": [5.93, 4.89, 0.52]}}, {"charge": "0", "unpaired_electrons": 0, "lowest_of_the_charges_tried_at_fermi_levels": "above 0.92 eV", "formation_energy_in_r2scan_ev": -0.44, "bonds_of_the_added_Ga": "O at 1.88, O at 1.91, O at 1.95, O at 2.04, O at 2.15 Å", "unpaired_electrons_tried_in_either_method": [0], "starts": {"HSE06": 1, "r²SCAN": 8}, "largest_force_ev_per_angstrom": 0.018, "relaxed_positions_of_atoms_that_moved_over_0.15_angstrom": {"O53": [8.7, 3.79, 0.51], "O64": [6.05, 6.48, 4.17], "O71": [8.62, 7.23, 3.05], "O73": [4.52, 3.85, 3.56], "O89": [7.42, 4.26, 3.08], "O93": [7.08, 3.21, 5.54]}}, {"charge": "−1", "unpaired_electrons": 1, "carriers": "some spread over the cell", "bonds_of_the_added_Ga": "O at 1.88, O at 1.91, O at 1.95, O at 2.04, O at 2.14 Å", "atoms_with_most_spin": [{"atom": "In25", "spin": 0.03, "from_the_added_atom_angstrom": 6.0, "bonds": "O at 2.11, O at 2.19, O at 2.23, O at 2.25, O at 2.28 Å"}], "unpaired_electrons_tried_in_either_method": [1], "starts": {"HSE06": 2, "r²SCAN": 11}, "largest_force_ev_per_angstrom": 0.005, "relaxed_positions_of_atoms_that_moved_over_0.15_angstrom": {"O53": [8.7, 3.79, 0.51], "O64": [6.05, 6.48, 4.16], "O71": [8.62, 7.22, 3.05], "O73": [4.52, 3.85, 3.55], "O89": [7.42, 4.26, 3.09], "O93": [7.08, 3.21, 5.54]}}, {"charge": "−2", "unpaired_electrons": 0, "carriers": "some spread over the cell", "bonds_of_the_added_Ga": "O at 1.88, O at 1.91, O at 1.95, O at 2.03, O at 2.14 Å", "unpaired_electrons_tried_in_either_method": [0, 2], "starts": {"HSE06": 1, "r²SCAN": 19}, "largest_force_ev_per_angstrom": 0.012, "relaxed_positions_of_atoms_that_moved_over_0.15_angstrom": {"O53": [8.7, 3.8, 0.52], "O64": [6.04, 6.47, 4.16], "O71": [8.62, 7.22, 3.06], "O73": [4.52, 3.85, 3.55], "O89": [7.42, 4.26, 3.09], "O93": [7.08, 3.22, 5.54]}}]}